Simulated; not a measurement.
{"formula": "SbI3", "space_group": "R-3", "property": "band gap under pressure", "method": {"name": "r²SCAN+rVV10, from cells of slightly less and more volume with the shape and atoms relaxed, at 0 K", "program": "dft", "known_error": "In our tests of r²SCAN on nine mostly stiff crystals without moments, the gap's dE/d ln V was on average 1.0 eV from the measured one and its dE/dP 7 meV per GPa, though a soft crystal's error per GPa can be many times that."}, "notes": ["Its molecules, chains or layers are only weakly bound to one another, so the modulus, and any slope per GPa, is rough.", "The slopes leave out spin–orbit coupling, which can change them.", "The remaining notes are on the crystal's structure and ground state.", "The gap of a halide in r²SCAN+rVV10 is typically 25 to 35% too narrow, by our tests.", "With spin–orbit coupling a gap in r²SCAN+rVV10 is usually too narrow, so it needn't be nearer the real one than the gap without."], "caution": "Some of these results are doubtful; see the notes after them.", "structure": {"cell": {"a": 7.424, "c": 20.703}, "sites": [["Sb", "6c", 0, 0, 0.1683], ["I", "18f", 0.0058, 0.3366, 0.919]], "relaxed_in": "r²SCAN+rVV10", "starting_structure": "a measured one from the Crystallography Open Database"}, "values": {"gap_slope_with_pressure_meV_per_GPa": -111, "gap_slope_with_log_volume_eV": 1.43, "least_direct_gap_slope_with_log_volume_eV": 0.82, "hydrostatic_bulk_modulus_GPa": 12.9}, "ground_state": {"method": "r²SCAN+rVV10", "program": "dft", "energy_above_hull_meV_per_atom": 0, "band_gap_eV": 2.25, "band_gap_with_spin_orbit_eV": 1.84, "magnetic_order": "none"}, "notes_on_the_results": {"notes": ["With 2% less and more volume (steps of 0.02 in ln V), and the shape and atoms relaxed, the pressure changes by +0.28 and −0.24 GPa, which is a bulk modulus of 12.9 GPa. Each 1% of volume changes a by 0.28% and c by 0.45%.", "The r²SCAN+rVV10 gap changes by −28 meV when squeezed and by +29 meV when stretched, so dE/d ln V is 1.43 eV and dE/dP is −111.4 meV per GPa.", "The least direct gap changes by −16 meV when squeezed and by +17 meV when stretched, so its dE/d ln V is 0.82 eV and its dE/dP is −63.9 meV per GPa.", "A slope of under 1 eV in the volume is within the method's error, so even its sign is unsure."]}, "run_times": {"this_property": ["r²SCAN+rVV10 relaxation in a fixed cell, 5 runs (8 atoms, 5×5×5 k-mesh): from 6 s (1 step) to 15 s (4 steps) on 16 vCPUs (AMD EPYC), summing to 49 s.", "r²SCAN+rVV10 single point with band energies, 3 runs (8 atoms, 3×3×3 k-mesh, bands at 17 k-points): 7 to 9 s each on 4 vCPUs (AMD EPYC), summing to 24 s.", "Together these used 15 vCPU-minutes."]}}